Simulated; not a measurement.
{"film": "amorphous InGaZnO₄", "defect": "one H in an oxygen vacancy", "series": "Single H atoms in oxygen vacancies in amorphous InGaZnO₄, from site to site", "method": "Plane-wave PAW DFT in our DFT code, at the one k-point (¼, ¼, ¼) and at the film's own fixed lattice. r²SCAN found the structures, with the middle of a smooth cutoff at 330 eV in the searches and then at 540 eV. HSE06, DD-PBE0 and HISS are single points at those structures, at 510 eV. DD-PBE0 has 1/ε∞ = 0.276 of exact exchange, by the film's calculated ε∞, and HISS is a double range-separated hybrid. An even number of electrons was relaxed without spin, and then tested for a lower magnetic state in r²SCAN, but in the hybrids only at saddles with a narrow gap. \"HSE06, relaxed\" is no single point, but has each structure converged again in HSE06. At each charge DFT relaxed starting structures about the site, and for a full shell that stayed there a learned potential proposed more. The lowest form at the site was taken, which needn't be the lowest in the cell. Where hops were searched, it then settled, step by step, into any lower minimum that it reaches with its electrons kept, either over less than 0.2 eV or, if that minimum is no hop away, by a way no higher than its lowest hop. Values are for the settled form unless they say otherwise. Only forms with the H on metal were searched, and a hydroxyl beside trapped electrons may lie lower. Further electrons count as the defect's if a metal within 4.2 Å of the H has a good share of them, so their trap may be a new bond beside it. Some starts at −1 moved metals or an O by 1 to 3 Å to make room for one, and how fast such a form arises is unknown. The learned potential followed up only the first round of those starts, and only where that gave a new or lower form. A formation energy has the Fermi level at the conduction edge, counts O from ½O₂ and H from ½H₂ at rest, and has Kumagai and Oba's correction for a charge's images. A level (q/q′) is the Fermi level at which those charges tie. Levels are counted from the same method's conduction edge in the perfect cell, with its atoms at rest, so a negative one is in the gap and a positive one in the band. That edge is at Γ, from a 2×2×2 mesh. Electrons that spread over more than a quarter of the atoms are the band's, and give no value. Atoms' shares and charges, lengths and harmonic wavenumbers are r²SCAN's. A free energy adds the ideal gas and three modes for each atom that comes or goes, and no other change in the film's vibrations or edges. To see whether the glass itself had relaxed, each full shell's form was undone, with any missing O put back in the best of up to 25 holes. A form one hop away wasn't, and may include such a gain. It's the end of one of the lowest few hops, and others may end lower. In, Ga and Zn count as bonded to O within 2.65, 2.35 and 2.5 Å, and to H within 2.45, 2.2 and 2.25. A bond to O is broken or made if it passes that by 0.15 Å on both sides. Coordinates are in Å from the O, the vacant site, the H or the middle of two H.", "film's_making": "The film is modelled by 8 cubic, periodic and stoichiometric cells of 168 atoms, with no surface and no hydrogen of their own. A learned potential cooled each from a melt, at 10 K/ps from 1,900 to 700 K, at no pressure. r²SCAN relaxed the cells to zero pressure, though a cube keeps a shear stress of about 1 GPa, and aged them: it put a vacancy (neutral, and +2) or a proton at each O, or a hydride beside each metal atom, relaxed, undid that and relaxed again, and kept any form that was over 0.04 eV lower with no O–O or metal–metal bond. A wider search can still find lower ones. A sputtered or ALD film isn't made so, and its structure may differ.", "known_errors": "At 34 sites r²SCAN's search was repeated with twice the effort and another seed. Of their 60 forms, 49 kept their energy within 0.05 eV. Seven came out lower, by up to 0.4 eV (about 30% of r²SCAN's gap), and four higher, by up to 0.75. Forms in five compositions were relaxed again in cells eight times as large, in r²SCAN at the lower cutoff and with no new search. Some bare vacancies then gave their electrons to the band, and fell by 0.4 to 1.5 eV (30% of r²SCAN's gap or more), so the small cell can hold forms that a film wouldn't. They were all three neutral ones whose filled level lay within 0.3 eV of the conduction edge, three of 13 from there to 0.7, and seven of nine at +1 within 0.6, but none of 13 deeper forms. With electrons kept at the defect, 39 levels moved by 0.05 eV (root mean square; 4% of that gap), and 81 formation energies by 0.06, but 20 others, in which more than five atoms move over 0.5 Å, by 0.18 (15%). At the same structures, 16 r²SCAN levels differed in VASP by 0.04 eV, and 40 formation energies by 0.07 (root mean squares; 3 and 5% of the gap). From each method's conduction edge, 29 levels lay on average 0.57 eV higher in r²SCAN than in the RPA with G₀W₀'s edge, and 0.40 higher in HSE06 (19 and 14% of G₀W₀'s gap). DD-PBE0's and HISS's differed from the RPA's by 2 and 5% of it (root mean squares), though their gaps are 17% wider. Those tests were made before starts that rearrange the film were added at −1. With about twice the starts, that form's energy then stayed within 0.05 eV at 11 of 16 sites, fell at two, by up to 0.7 eV (about half of r²SCAN's gap), and rose at three, by up to 0.5. In cells eight times as large, 20 forms with two electrons trapped beside one H were relaxed again too. Five of the nine whose filled level lay over r²SCAN's conduction edge or within 0.3 eV of it gave them to the band, but none of 11 deeper ones. With their electrons kept, their levels moved by 0.05 eV (root mean square; 3% of r²SCAN's gap). ", "lab_check": "We found no measured thermodynamic level or formation energy of this defect in an amorphous film, so those and their trends with composition are unchecked. In crystalline ZnO, r²SCAN makes H on an O site a shallow donor, as is observed. Five of hydrogen's harmonic wavenumbers in crystalline ZnO and In₂O₃ were 5.3% from measured ones in r²SCAN (root mean square, with the stretches' anharmonicity taken out), which just misses our bar of 5%. This defect's two were 8% low and 5% high. HSE06's gap of amorphous InGaZnO₄ is 21% under measured ones, and DD-PBE0's and HISS's are 8 to 9% over.", "cell": {"atoms": "In24 Ga24 Zn24 O96", "side_Å": 12.84, "film's_density_g/cm³": 5.84}, "site": "cell 5, site 152 (InGaZn), an O that was chosen at random, apart from its cell's others", "that_O_in_the_perfect_film": {"its_metals_(and_how_many_O_each_has)": "Ga at 1.89 Å (5 O), Zn at 2.02 Å (5 O), In at 2.18 Å (6 O)", "Bader_charge_e": -1.3, "electron's_potential_energy_over_the_mean_at_O_eV": 0.31, "atoms_within_3.5_Å_xyz": "O 0.00 0.00 0.00; Ga -1.56 -0.95 0.50; Zn 1.10 0.57 1.60; In 1.10 -0.71 -1.75; Ga -1.46 1.43 -1.68; O -2.54 -0.09 -0.96; O -0.39 0.35 -2.76; O -0.40 -2.52 1.34; O -2.15 0.14 1.95; O 1.70 -2.42 -0.68; O -0.11 2.26 2.07; O 2.07 1.45 -1.85; Ga -1.89 1.98 1.73; O 2.61 -0.95 1.70; O -2.23 2.39 -0.11; O 0.39 -0.46 3.25; Ga 0.25 -3.42 -0.23"}, "cell's_gap_eV": {"r²SCAN": 1.36, "HSE06": 2.48, "DD-PBE0": 3.43, "HISS": 3.39, "HSE06, relaxed": 2.52}, "calculated_static_permittivity_in_the_correction": 13.1, "charges": [{"charge": "+1", "starting_structures": "25", "hydrogen_is": "H on metal", "hydrogen": [{"nearest_O_Å": 2.575, "its_metals": "Ga at 1.67 Å (4 O), In at 2.23 Å (5 O)", "Bader_charge_e": -0.48}], "from_the_chosen_site_Å": 0.42, "film's_change": {"furthest_move": "Zn by 0.51 Å", "move_over_0.5_Å": "1 Zn"}, "atoms_within_3.5_Å_xyz": "H 0.00 0.00 0.00; Ga -1.45 -0.63 0.53; In 1.30 -0.38 -1.77; O -2.39 0.31 -0.90; O -0.22 -2.16 1.46; O 1.85 -1.93 -0.52; O -0.25 0.71 -2.64; Zn 1.51 1.12 2.08; O -1.92 0.50 1.99; Ga -1.39 1.85 -1.70; Ga 0.41 -3.02 -0.13; O -1.21 -2.67 -1.04; O 2.19 1.76 -1.73; O 0.12 2.61 2.07; O 2.78 -0.48 1.83; Ga -1.68 2.34 1.78; O 0.58 -0.06 3.36; O -2.05 2.76 -0.06", "H's_wavenumbers_cm⁻¹": [1438, 847, 705], "formation_energy_eV": {"r²SCAN": 3.3, "HSE06": 3.33, "DD-PBE0": 3.75, "HISS": 3.89, "HSE06, relaxed": 3.36}, "of_which_the_images'_correction_in_r²SCAN_eV": 0.11, "to_add_for_a_free_energy_eV": {"for its O, against 0.2 bar of O₂": {"100 °C": -0.39}, "for its H, against 0.05 bar of H₂": {"100 °C": 0.3, "250 °C": 0.42}, "note": "Those two gases can't be in equilibrium together. In H₂, water sets a far lower potential for O, which wasn't calculated."}}, {"charge": "0", "starting_structures": "3, of which 3 gave electrons to the conduction band", "no_form": "r²SCAN found none here, and the hybrids weren't tried."}, {"charge": "−1", "starting_structures": "59, of which 51 gave electrons to the conduction band, 3 trapped their charge elsewhere in the film and 4 went to another place or bonding", "hydrogen_is": "H on metal", "hydrogen": [{"nearest_O_Å": 2.515, "its_metals": "Ga at 1.53 Å (3 O), In at 2.28 Å (4 O)", "Bader_charge_e": -0.41}], "trapped_electrons": {"of_the_highest_filled_level": "In with 4 O has 20% (and gains 0.68 e), Zn with 4 O has 14% (and gains 0.32 e)", "closest_of_those_metals": "In–Zn at 2.86 Å, against 3.58 in the perfect film"}, "from_the_chosen_site_Å": 0.83, "film's_change": {"furthest_move": "O by 0.84 Å", "move_over_0.5_Å": "1 O, 2 In and 1 Ga", "bonds_broken": "3 In–O, 1 Ga–O and 1 Zn–O", "bonds_made": "1 In–O and 1 Ga–O"}, "atoms_within_3.5_Å_xyz": "H 0.00 0.00 0.00; Ga -1.48 -0.19 0.33; In 1.80 0.52 -1.30; O 0.08 -2.13 1.34; Zn 1.72 1.39 1.42; O -2.32 0.70 -1.11; Ga 0.59 -2.58 -0.41; O 2.05 -1.60 -0.87; O -1.84 0.94 1.83; O 0.10 1.05 -2.54; O -1.04 -2.36 -1.36; Ga -1.13 2.24 -1.87; O 0.83 0.35 3.04; O -2.73 -1.46 0.93; In 1.72 -1.61 2.48; O 3.09 -0.25 1.62", "H's_wavenumbers_cm⁻¹": [1993, 752, 562], "trapped_electrons'_Kohn–Sham_level_eV": {"r²SCAN": 0.3, "HSE06": -0.11, "DD-PBE0": -0.89, "HISS": -0.44, "HSE06, relaxed": -0.42}, "formation_energy_eV": {"r²SCAN": 5.37, "HSE06": 5.06, "DD-PBE0": 4.73, "HISS": 5.14, "HSE06, relaxed": 4.97}, "of_which_the_images'_correction_in_r²SCAN_eV": 0.08, "to_add_for_a_free_energy_eV": {"for its O, against 0.2 bar of O₂": {"100 °C": -0.39}, "for its H, against 0.05 bar of H₂": {"100 °C": 0.32}, "note": "Those two gases can't be in equilibrium together. In H₂, water sets a far lower potential for O, which wasn't calculated."}}], "level_(+1/−1)_from_the_conduction_edge_eV": {"r²SCAN": 1.04, "HSE06": 0.86, "DD-PBE0": 0.49, "HISS": 0.62, "HSE06, relaxed": 0.8}, "stable_charge_at_the_conduction_edge,_before_any_hop": {"r²SCAN": "+1", "HSE06": "+1", "DD-PBE0": "+1", "HISS": "+1", "HSE06, relaxed": "+1"}, "those_methods_agree_on_it": true, "formation_energy_of_this_site's_vacancy_with_no_H,_before_any_settling_elsewhere,_by_charge_eV": {"+2": {"r²SCAN": 3.73, "HSE06": 3.95, "DD-PBE0": 4.8, "HISS": 5.03, "HSE06, relaxed": 4.01}, "0": {"r²SCAN": 4.34, "HSE06": 4.15, "DD-PBE0": 4.23, "HISS": 4.61, "HSE06, relaxed": 4.14}}, "energy_of_filling_it_from_H₂,_for_each_H,_with_electrons_at_the_conduction_edge_eV": {"from charge 0 to +1": {"r²SCAN": -1.04, "HSE06": -0.82, "DD-PBE0": -0.48, "HISS": -0.72, "HSE06, relaxed": -0.77}, "from charge +2 to +1": {"r²SCAN": -0.43, "HSE06": -0.62, "DD-PBE0": -1.05, "HISS": -1.13, "HSE06, relaxed": -0.65}}, "notes": ["At charge −1, in r²SCAN and HSE06, the highest filled level lies over the conduction edge or within 0.3 eV of it, so in a larger cell the band may take its electrons.", "At charge −1, a start whose charge was trapped further off, and so doesn't count as this defect's, lay 0.3 eV lower in the search."], "note_on_the_runs": "A run of rough relaxations has up to four, with the time of all and the steps of the longest.", "run_times": ["rough r²SCAN relaxations of a search, in our DFT code, 19 runs (168 atoms): 52 to 1,818 s each on 4 vCPUs (AMD EPYC, Intel Xeon).", "relaxations with a learned potential, and not DFT (168 atoms): 7 s on one shared H100.", "rough r²SCAN relaxations of a search, in our DFT code, 17 runs (168 atoms): 57 to 648 s each on 8 vCPUs (AMD EPYC, Intel Xeon).", "r²SCAN relaxation and single point, in our DFT code, 2 runs (168 atoms): 201 to 202 s each on 8 vCPUs (AMD EPYC).", "single points in HSE06, DD-PBE0, HISS, with the search for lower states, in our DFT code, 3 runs (168 atoms): 46 to 58 s each on one H200.", "HSE06 relaxation and single point, in our DFT code, 3 runs (168 atoms): 19 to 27 s each on one H200.", "r²SCAN force constants by finite differences, in our DFT code, 3 runs (168 atoms): 203 to 253 s each on 8 vCPUs (AMD EPYC).", "the molecule O₂ in each method, in our DFT code (2 atoms): 231 s on 8 vCPUs (AMD EPYC).", "the molecule H₂ in each method, in our DFT code (2 atoms): 114 s on 8 vCPUs (AMD EPYC).", "r²SCAN relaxation and single point, in our DFT code (168 atoms): 12 s on one H200.", "single points in r²SCAN, HSE06, DD-PBE0, HISS, with the search for lower states, in our DFT code (168 atoms): 130 s on one H100.", "single points in HSE06, with the search for lower states, in our DFT code (168 atoms): 35 s on one H200."]}